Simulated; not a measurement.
{"formula": "Bi2NiPdO6", "space_group": "P2_1/c", "property": "magnetic ground state among collinear orders", "method": {"name": "r²SCAN+U (U = 2.4 eV on Ni)", "program": "dft", "known_error": "On oxides and halides with a U in our tests, it told rightly whether a magnet has a net moment or is an antiferromagnet in 158 of 184, missed measured ordered moments by 0.3 μB on average, and gave an order to 10 of 11 that really have none. Its competing phases and elements may have used one too. Put on one zero, their energies agreed within 0.13 meV per atom in nine of ten, but about one magnetic run in fifty ended in another state."}, "notes": ["The moments are spins alone, and a site's is that within a sphere whose radius is about 0.4 of its atom's shortest bond.", "The values with spin–orbit coupling rest on a further run, with no atom moved and the spins started along c. All the others leave it out.", "In our tests on oxides of divalent Mn or Ni, the gap in r²SCAN with a U was mostly too narrow, by up to 1.8 eV."], "caution": "Some of these results are doubtful; see the notes after them.", "values": {"magnetic_order": "antiferromagnetic", "kind_of_order_is_decided_in_this_method": true, "net_moment_μB_per_formula_unit": 0.0, "site_moments_μB": {"Ni": [1.65, -1.65]}, "with_spin_orbit": {"sizes_of_spin_moments_μB": {"Ni": 1.65}}, "without_it_on_the_same_k_points": {"sizes_of_spin_moments_μB": {"Ni": 1.65}}, "list_of_orders": [{"order": "the ground state's order (spins opposed in all of the Ni–Ni pairs at 5.45 Å, none at 5.53 Å and none at 5.76 Å)", "energy_meV_per_magnetic_atom": -8.4}, {"order": "spins opposed in all of the Ni–Ni pairs at 5.45 Å, all at 5.53 Å and none at 5.76 Å", "energy_meV_per_magnetic_atom": -6.5}, {"order": "spins opposed in all of the Ni–Ni pairs at 5.45 Å, half at 5.53 Å and none at 5.76 Å", "energy_meV_per_magnetic_atom": -5.6}, {"order": "spins opposed in none of the Ni–Ni pairs at 5.45 Å, half at 5.53 Å and all at 5.76 Å", "energy_meV_per_magnetic_atom": -3.7}, {"order": "parallel spins", "energy_meV_per_magnetic_atom": 0}]}, "structure": {"cell": {"a": 5.45, "b": 5.76, "c": 9.446, "beta": 124.27}, "sites": [["Bi", "4e", 0.2419, 0.0644, 0.7338], ["Ni", "2a", 0, 0, 0], ["Pd", "2d", 0.5, 0, 0.5], ["O", "4e", 0.1563, 0.0383, 0.2542], ["O", "4e", 0.2092, 0.6818, 0.0266], ["O", "4e", 0.3554, 0.2175, 0.0616]], "relaxed_in": "r²SCAN+U (U = 2.4 eV on Ni)", "starting_structure": "a calculated one from the Alexandria database"}, "ground_state": {"method": "r²SCAN+U", "program": "dft", "energy_above_hull_meV_per_atom": 25}, "notes_on_the_results": {"notes": ["By their coarse meshes of k-points, the list's energies can be several meV off.", "Spins are opposed in all of the Ni–Ni pairs at 5.45 Å and in none at 5.53 Å. The spins form alternating (100) layers, 4.5 Å apart.", "This is the lowest state found from nine collinear starts. The list's distances and energies, per Ni, are from rougher runs with fewer k-points, on the structure relaxed from parallel spins. With the full k-points, and relaxed only where that promised a gain, this state lies 8.4 meV per Ni below parallel spins. Relaxing this order promised next to no gain, so its structure is the one to which the parallel start relaxed. The list leaves out further states, from −1.0 up."]}}